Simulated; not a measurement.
{"formula": "Ti3Ru4Ge", "space_group": "Pmmm", "property": "relaxed structure and formation energy", "method": {"name": "r²SCAN", "program": "dft", "known_error": "On alloys and other crystals with few anions or none in our tests, it missed measured formation enthalpies by 0.05 eV per atom and volumes by 1.5% on average. Its competing phases and elements may have used any of our builds. Put on one zero, their energies agreed within 0.13 meV per atom in nine of ten, but about one magnetic run in fifty ended in another state."}, "notes": ["A learned potential took the relaxation's first steps, and DFT finished it. No distortion of lower symmetry was looked for, except any that an order of spins or orbitals brings, so the crystal may be unstable against one.", "The hull is built from a list of measured and predicted phases of these elements, in the same method. Most of those were relaxed by a learned potential and then loosely by DFT, which in a few left the potential's cell as it was.", "In our tests the cohesive energies of 22 transition metals missed by 0.4 eV per atom on average, and a compound carries its elements' errors in proportion.", "The states at the Fermi level are averaged over about 0.1 eV.", "A label such as Ti1 counts that element's sites, in the structure's order.", "The formation energy is relative to ω-Ti (lower in r²SCAN than its usual form), hcp Ru and diamond Ge.", "Our list of phases has no other structure of this formula, so none was compared."], "structure": {"cell": {"a": 3.072, "b": 4.281, "c": 8.603}, "sites": [["Ti", "1a", 0, 0, 0], ["Ti", "2r", 0, 0.5, 0.2546], ["Ru", "1f", 0.5, 0.5, 0], ["Ru", "1h", 0.5, 0.5, 0.5], ["Ru", "2s", 0.5, 0, 0.2517], ["Ge", "1c", 0, 0, 0.5]], "relaxed_in": "r²SCAN", "before_relaxation": {"source": "a calculated one from the Alexandria database", "space_group": "Pmmm", "cell": {"a": 3.086, "b": 4.312, "c": 8.673}, "sites": [["Ti", "1a", 0, 0, 0], ["Ti", "2r", 0, 0.5, 0.2535], ["Ru", "1f", 0.5, 0.5, 0], ["Ru", "1h", 0.5, 0.5, 0.5], ["Ru", "2s", 0.5, 0, 0.2515], ["Ge", "1c", 0, 0, 0.5]]}}, "values": {"formation_energy_eV_per_atom": -0.755, "energy_above_hull_meV_per_atom": 47, "cohesive_energy_eV_per_atom": 6.14, "band_gap_eV": 0.0, "states_at_fermi_level_per_eV_per_atom": 0.14, "unenhanced_sommerfeld_coefficient_mJ_per_K2_per_mol_of_atoms": 0.33, "density_g_per_cm3": 9.11, "volume_Å3_per_atom": 14.14, "magnetic_order": "none", "dimensions_of_bonding": 3, "is_polar": false, "nearest_neighbours_Å": {"Ti–Ru": 2.61, "Ru–Ge": 2.63}, "neighbours": {"Ti1": "8 Ru (4 at 2.63 and 4 at 2.66 Å) and 6 Ti (4 at 3.06 and 2 at 3.07 Å)", "Ti2": "8 Ru (2 at 2.61, 4 at 2.63 and 2 at 2.68 Å), 2 Ge at 3.01 Å and 4 Ti (2 at 3.06 and 2 at 3.07 Å)", "Ru1": "8 Ti (4 at 2.63 and 4 at 2.68 Å) and 6 Ru (4 at 3.04 and 2 at 3.07 Å)", "Ru2": "4 Ti at 2.61 Å, 4 Ge at 2.63 Å and 6 Ru (4 at 3.02 and 2 at 3.07 Å)", "Ru3": "2 Ge at 2.63 Å, 6 Ti (4 at 2.63 and 2 at 2.66 Å) and 6 Ru (2 at 3.02, 2 at 3.04 and 2 at 3.07 Å)", "Ge": "8 Ru at 2.63 Å, 4 Ti at 3.01 Å and 2 Ge at 3.07 Å"}, "lowest_mixture_of_other_formulas": [{"formula": "TiRu", "space_group": "Pm-3m", "share_of_atoms": 0.5, "formation_energy_eV_per_atom": -0.839, "structure_is_from": "the Materials Project"}, {"formula": "Ru2TiGe", "space_group": "Fm-3m", "share_of_atoms": 0.5, "formation_energy_eV_per_atom": -0.764, "structure_is_from": "the Materials Project"}], "energy_above_that_mixture_meV_per_atom": 47}, "notes_on_the_results": {"notes": ["No lower state came from starting with parallel spins.", "Its electrons could fill whole bands, but these overlap the next by at least 1.30 eV."]}, "run_times": {"relaxation_and_ground_state": ["The learned potential PET-MAD, first guess at the structure, which DFT may not use (8 atoms): 14 s on 4 vCPUs (AMD EPYC).", "r²SCAN single point, 5 runs (8 atoms): from 8 s (288 k-points, light settings) to 20 s (704 k-points) on 4 vCPUs (AMD EPYC), summing to 67 s.", "r²SCAN relaxation (8 atoms, 324 k-points, 6 steps): 10 s on 16 vCPUs (AMD EPYC).", "r²SCAN single point with band energies (8 atoms, 420 k-points, bands at 345 k-points): 9 s on 16 vCPUs (AMD EPYC).", "Together these used 10 vCPU-minutes."]}}